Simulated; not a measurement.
{"formula": "C28H22CuN8O6", "space_group": "P-1", "property": "surface energy and band edges", "of": {"face": "(0 1 1)", "termination": "H (out of C2H2), with N (out of ON2) at 0.54 Å, C (out of CH2) at 0.78 Å, H (out of CH3) at 1.24 Å, H at 1.33 Å, C at 1.47 Å, half a plane of C2O2 at 1.93 Å, H at 2.12 Å, H at 2.30 Å, CH2 (out of CH3) at 2.71 Å, C at 2.95 Å, 2 H (out of CH2) at 3.14 Å, ON (out of ON2) at 3.35 Å, H at 3.55 Å, 3 C at 3.71 Å, C2H (out of C2H2) at 3.94 Å and C at 4.43 Å beneath it as cut"}, "method": {"name": "r²SCAN+rVV10 on a slab", "program": "dft"}, "notes": ["The cut isn't flat, but goes round some atoms.", "The slab is bare and stoichiometric. A learned potential (PET-OMat) chose its cut and starting positions, from which r²SCAN+rVV10 relaxed it.", "The remaining notes are on the crystal's structure and ground state.", "r²SCAN binds monovalent Cu in oxides too weakly against divalent Cu and the metal, by about 0.1 eV for each Cu atom in our test against measurement. So it makes Cu₂O unstable against CuO and Cu, though the real one is stable.", "Without a U, the gap in r²SCAN+rVV10 of a compound with moments on an open d shell can be several times too narrow.", "r²SCAN+rVV10 can choose the wrong magnetic order, or give one to a crystal that really has none."], "caution": "Some of these results are doubtful; see the notes after them.", "values": {"surface_energy_J_per_m2": null, "ionisation_energy_eV": null, "electron_affinity_eV": null}, "structure": {"cell": {"a": 6.569, "b": 8.713, "c": 10.794, "alpha": 99.99, "beta": 97.33, "gamma": 93.04}, "sites": [["Cu", "1a", 0, 0, 0], ["C", "2i", 0.0975, 0.6912, 0.3893], ["C", "2i", 0.1077, 0.1552, 0.2631], ["C", "2i", 0.1187, 0.2959, 0.4821], ["C", "2i", 0.22, 0.2475, 0.3709], ["C", "2i", 0.2324, 0.2099, 0.8869], ["C", "2i", 0.2727, 0.7146, 0.3234], ["C", "2i", 0.3151, 0.5996, 0.2248], ["C", "2i", 0.3874, 0.152, 0.1538], ["C", "2i", 0.395, 0.237, 0.8068], ["C", "2i", 0.4026, 0.852, 0.3593], ["C", "2i", 0.4252, 0.2937, 0.3669], ["C", "2i", 0.4329, 0.1236, 0.7054], ["C", "2i", 0.481, 0.6233, 0.1619], ["C", "2i", 0.5089, 0.244, 0.2569], ["O", "2i", 0.1374, 0.6179, 0.8941], ["O", "2i", 0.1612, 0.3232, 0.9506], ["O", "2i", 0.1828, 0.0665, 0.8897], ["N", "2i", 0.0548, 0.4234, 0.653], ["N", "2i", 0.0609, 0.7743, 0.4986], ["N", "2i", 0.1884, 0.1096, 0.156], ["N", "2i", 0.1946, 0.4172, 0.5723], ["H", "2i", 0.0518, 0.8819, 0.7377], ["H", "2i", 0.034, 0.6581, 0.9465], ["H", "2i", 0.0759, 0.5045, 0.7364], ["H", "2i", 0.1688, 0.5207, 0.9243], ["H", "2i", 0.2195, 0.491, 0.1969], ["H", "2i", 0.333, 0.0169, 0.6772], ["H", "2i", 0.333, 0.7232, 0.7512], ["H", "2i", 0.3691, 0.9396, 0.4367], ["H", "2i", 0.4495, 0.1113, 0.0669], ["H", "2i", 0.4865, 0.4678, 0.9127], ["H", "2i", 0.5174, 0.3676, 0.4476]], "relaxed_in": "r²SCAN+rVV10", "starting_structure": "a measured one from the Crystallography Open Database", "slab": {"atoms": 130, "thickness_A": 12.2, "surface_cell": {"a": 6.57, "b": 15.0, "gamma": 86.5}}}, "ground_state": {"method": "r²SCAN+rVV10", "program": "dft", "energy_above_hull_meV_per_atom": 209, "magnetic_order": "ferromagnetic", "kind_of_order_is_decided_in_this_method": false}, "notes_on_the_results": {"notes": ["More than 3.5 Å below the face, neighbouring atoms move 1.1 Å against each other as the slab relaxes, so it may no longer be a piece of this crystal. So its figures are unreliable, and none is given as a value.", "The cut breaks 2.0 Cu–N (2.02 Å) bonds per nm², besides 2.0 H···O (1.80 Å) hydrogen bonds, for the two new faces together.", "The remaining notes are on the crystal's structure and ground state.", "Its volume ends 8% smaller than in the measured structure from which it began. The calculation leaves out thermal and zero-point expansion.", "The magnetic order is undecided, since the lowest states are too close to rank with confidence."], "on_the_method": {"known_error": "None applies, since it gives no value."}}, "run_times": {"this_property": ["The learned potential PET-OMat, first guess at the structure, which DFT may not use (65 atoms): 33 s on 4 vCPUs (Intel Xeon).", "The learned potential PET-OMat, screening and relaxations of candidate slabs, 6 runs: from 12 s (at most 96 atoms) to 18 min (at most 200 atoms, 13 faces) on 16 vCPUs, summing to 38 min.", "r²SCAN+rVV10 relaxation in a fixed cell, 7 runs (spin-polarised, cell with vacuum): from 98 s (195 atoms, 6 k-points, 6 steps) to 7.2 min (260 atoms, 4 k-points, 18 steps) on 16 vCPUs, summing to 29 min.", "r²SCAN+rVV10 single point, 13 runs (spin-polarised): from 19 s (65 atoms, 24 k-points) to 2.4 min (195 atoms, 8 k-points, cell with vacuum) on 16 vCPUs, summing to 14 min.", "r²SCAN+rVV10 single point with band energies, 4 runs (spin-polarised): from 10 s (65 atoms, 12 k-points, bands at 1 k-point) to 4.9 min (260 atoms, 6 k-points, bands at 17 k-points, cell with vacuum) on 16 vCPUs (AMD EPYC), summing to 10 min.", "HSE06 single point with band energies (65 atoms, 12 k-points, bands at 2 k-points, spin-polarised): 46 s on 32 vCPUs (Intel Xeon).", "HSE06 single point, 3 runs (spin-polarised, cell with vacuum): from 3.0 min (130 atoms, 4 k-points) to 4.7 min (195 atoms, 2 k-points) on 16 vCPUs, summing to 12 min.", "Together these used 28 vCPU-hours.", "These runs were for 4 cuts of its faces together."]}}